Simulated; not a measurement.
{"formula": "Y2Ir2Si2C", "space_group": "C2/m", "property": "Bader charges", "method": {"name": "r²SCAN, with Bader's analysis of the density", "program": "our DFT code", "known_error": "In our tests on over 100 crystals, our DFT code's and VASP's mean charges of an element differed by 0.01 e in the median, and by about 0.3 e at most, in perchlorates, where our DFT code's match a calculation with all the electrons."}, "notes": ["A Bader charge is not an oxidation state: in a salt it's usually smaller, and in an alloy it also counts how the atoms share the space.", "Our own script averages the atoms' charges, and gives any maximum of the density on a bond between two like atoms of a non-metal or metalloid to those atoms.", "Electrons between the atoms, as in an electride, count as an atom's unless the density has a maximum there.", "The values leave out spin–orbit coupling."], "values": {"mean_charges_e": {"Y": 1.72, "Ir": -1.26, "Si": 0.09, "C": -1.1}, "mean_basin_volumes_Å3": {"Y": 14.7, "Ir": 21.9, "Si": 16.0, "C": 11.7}}, "structure": {"cell": {"a": 10.902, "b": 3.989, "c": 6.948, "beta": 129.26}, "sites": [["Y", "4i", 0.432, 0, 0.6984], ["Ir", "4i", 0.2058, 0, 0.0992], ["Si", "4i", 0.1465, 0, 0.686], ["C", "2a", 0, 0, 0]], "relaxed_in": "r²SCAN", "starting_structure": "a calculated one from the Alexandria database"}, "ground_state": {"method": "r²SCAN", "program": "our DFT code", "energy_above_hull_meV_per_atom": 93, "magnetic_order": "none"}, "run_times": {"this_property": ["Our DFT code, r²SCAN single point with Bader charges (7 atoms, 756 k-points): 53 s on 4 vCPUs (Intel Xeon)."]}}